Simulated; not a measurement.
{"formula": "C12H14N2S6", "space_group": "P-1", "property": "Bader charges", "method": {"name": "r²SCAN+rVV10, with Bader's analysis of the density", "program": "our DFT code", "known_error": "In our tests on over 100 crystals, our DFT code's and VASP's mean charges of an element differed by 0.01 e in the median, and by about 0.3 e at most, in perchlorates, where our DFT code's match a calculation with all the electrons."}, "notes": ["Sites are numbered by element in the order of the structure's list, and are given only where an element's atoms differ by 0.05 e or more.", "A Bader charge is not an oxidation state: in a salt it's usually smaller, and in an alloy it also counts how the atoms share the space.", "Our own script averages the atoms' charges, and gives any maximum of the density on a bond between two like atoms of a non-metal or metalloid to those atoms."], "caution": "The crystal's structure or ground state is in some doubt; see the notes after the results.", "values": {"mean_charges_e": {"C": 0.03, "H": 0.03, "N": -1.29, "S": 0.29}, "charges_of_unlike_sites_e": {"C1": 0.31, "C2": -0.02, "C3": 0.03, "C4": 0.08, "C5": -0.06, "C6": -0.14, "H1": 0.0, "H2": 0.06, "H3": 0.02, "H4": 0.07, "H5": 0.02, "H6": 0.02, "H7": 0.0, "S1": 0.25, "S2": 0.24, "S3": 0.39}, "mean_basin_volumes_Å3": {"C": 8.9, "H": 6.3, "N": 10.3, "S": 26.6}}, "structure": {"cell": {"a": 4.263, "b": 7.075, "c": 12.701, "alpha": 90.79, "beta": 97.17, "gamma": 97.72}, "sites": [["C", "2i", 0.0272, 0.4453, 0.2827], ["C", "2i", 0.0567, 0.2538, 0.4488], ["C", "2i", 0.2447, 0.3645, 0.37], ["C", "2i", 0.2632, 0.42, 0.1146], ["C", "2i", 0.3528, 0.7134, 0.2067], ["C", "2i", 0.4568, 0.5338, 0.0465], ["H", "2i", 0.0936, 0.6585, 0.514], ["H", "2i", 0.0884, 0.4411, 0.6862], ["H", "2i", 0.0984, 0.8692, 0.5905], ["H", "2i", 0.1518, 0.6676, 0.7559], ["H", "2i", 0.217, 0.201, 0.5122], ["H", "2i", 0.3854, 0.2701, 0.3331], ["H", "2i", 0.4117, 0.4826, 0.4097], ["N", "2i", 0.2085, 0.5282, 0.2001], ["S", "2i", 0.127, 0.1911, 0.0948], ["S", "2i", 0.3399, 0.8726, 0.3005], ["S", "2i", 0.4387, 0.2334, 0.9027]], "relaxed_in": "r²SCAN+rVV10", "starting_structure": "a measured one from the Crystallography Open Database"}, "ground_state": {"method": "r²SCAN+rVV10", "program": "our DFT code", "energy_above_hull_meV_per_atom": 166, "magnetic_order": "none"}, "notes_on_the_results": {"notes": ["The remaining notes are on the crystal's structure and ground state.", "In our tests on crystals of molecules, so narrow a gap in r²SCAN+rVV10 was typically 25 to 40% narrower than HSE06's, which may itself be too narrow."]}, "run_times": {"this_property": ["Our DFT code, r²SCAN+rVV10 single point with Bader charges (34 atoms, 112 k-points): 30 s on 16 vCPUs (Intel Xeon)."]}}